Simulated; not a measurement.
{"material": "amorphous HfO₂", "defect": "Na in place of Hf", "method": "These results are calculated by density functional theory, in the hybrid HSE06 unless a key names another functional. The film is modelled by 6 periodic cells, with no surface, which were chosen from 12 for a low energy and a wide gap. First the learned potential PET-MAD-S 1.6 quenched them from the melt at about 70 K/ps, with springs to keep hot anions from pairing. r²SCAN then aged each by keeping whichever of over 100 local disturbances lowered it, and r²SCAN+rVV10 relaxed it to zero stress. Plain r²SCAN then relaxed its atoms once more. Each site is a random Hf atom of a cell. The film only relaxes about the defect, and isn't melted or annealed with it, so an impurity that was there during growth may be bonded otherwise. Our plane-wave PAW DFT code relaxed each charge at fixed volume and spin, first in r²SCAN (500 eV) from distorted starts and from the neighbouring charges' structures, and then in HSE06 (450 eV) from the best of those, at Γ. Spin–orbit coupling and zero-point motion are left out. Charged cells have Kumagai and Oba's correction, and vertical levels that of Gake et al., both in our own code, with the film's dielectric constants from perturbation theory in r²SCAN, at Γ in one to three of its cells.", "known_error": "In our tests, mostly on vacancies, H and main-group guests in oxides and nitrides, a site's thermodynamic level in HSE06 moved by 0.05 eV in VASP at the same structures (root mean square), by 0.2 in a cell four times as large, and by 0.2 with 60% more starts, which moved a mean of six sites by 0.1. Most hardly moved, and a few by 1 eV or more. Those starts moved HSE06's vertical levels by 0.4 eV, and formation energies in both HSE06 and r²SCAN by 0.2, apart from two sites in Si₃N₄. Where we compared them, HSE06's gaps of such cells lay from about 1.5 eV under measured ones (SiO₂ and AlN) to about 1 over (Nb₂O₅), so whether a level near an edge is in a real film's gap isn't settled.", "check_against_measurements": "In HSE06, eleven vertical levels in amorphous oxides were 0.9 eV from measured absorption, photoemission and detrapping energies (root mean square), which misses our bar of 0.6, though an absorption also has the attraction that these leave out. The error in a change was 1.2 eV, against 2.1 for predicting none. HSE06's thermodynamic levels in two silicate glasses failed against redox potentials in melts: under 80% of pairs were in order, and changes were worse than predicting none. A melt compensates each charge and these cells don't, and the errors follow the defect's charge, by about 1 eV for each unit.", "definitions": "A level is the Fermi level at which two relaxed charges are equal in energy, whatever barrier lies between them. A vertical level keeps the atoms of its first charge, and has no attraction between electron and hole. Each method's edges are its own highest filled and lowest empty levels of the same cell with nothing added. They can be tail states, and they and the film's own traps can lie on the miscoordinated atoms that a fast quench leaves. U is the level at which a charge gains an electron less that at which it loses one. It is given only at sites where every carrier is on or beside the defect, and the spin on the Na changes in both steps with no bond between anions made or broken, so its mean needn't be the difference of the mean levels. A carrier counts as spread if under about half of it lies in a sphere of 15 atoms' volume. So small a cell can't hold a shallow, hydrogen-like state. A state with no unpaired electron is spin-restricted. Each method has its own state of each charge, which is the lowest that it found, except that one with a spread carrier has to be 0.7 eV lower to count, and one with a carrier trapped elsewhere 0.5 eV. Charges that weren't tried can be lower, as the film itself can trap further carriers. A bond is any contact within 0.45 Å of the covalent radii's sum that no third atom bridges at over 80°. Formation energies have the Fermi level at the method's own valence edge, and exchange atoms with bcc Na and hcp Hf. They leave out what the glass itself gained, where undoing the defect shows a gain. If the Na held all the change, its formal valence would be the charge plus 4. An atom's spin or share is that in its Voronoi cell.", "charges_tried": ["−1", "−2", "−3"], "site": "5 of 6", "place_angstrom": [2.74, 8.35, 3.7], "bonds_of_the_Hf_that_was_there_in_r2scan": "O at 2.04, O at 2.08, O at 2.12, O at 2.19, O at 2.19, O at 2.25, O at 2.25 Å", "the_host_cells_atoms_by_number_of_bonds_in_r2scan": {"Hf": {"5": 1, "6": 17, "7": 16, "8": 1, "9": 1}, "O": {"2": 2, "3": 48, "4": 22}}, "structure_before_relaxing_made_from_the_r2scan_host": {"lattice_angstrom": [[11.121, 0.202, -0.323], [0.203, 11.042, -0.149], [-0.323, -0.149, 10.817]], "positions_angstrom": {"Hf1": [4.98, 5.27, 3.17], "Hf2": [10.66, 5.91, 9.07], "Hf3": [10.78, 9.32, 4.62], "Hf4": [8.72, 0.39, 9.89], "Hf5": [2.32, 7.56, 9.04], "Hf6": [1.1, 0.61, 3.82], "Hf7": [5.89, 2.84, 9.09], "Hf8": [9.4, 3.11, 7.99], "Hf9": [2.0, 3.44, 8.98], "Hf10": [10.93, 4.09, 4.29], "Hf11": [3.6, 10.79, 1.56], "Hf12": [7.27, 9.58, 3.83], "Hf13": [7.41, 6.51, 8.43], "Hf14": [3.95, 2.83, 0.96], "Hf15": [3.06, 3.45, 5.33], "Hf16": [5.07, 8.08, 0.46], "Hf17": [4.77, 7.04, 6.09], "Hf18": [9.9, 5.91, 1.85], "Hf19": [1.32, 6.04, 6.31], "Hf20": [1.15, 1.34, 0.29], "Hf21": [9.69, 2.65, 1.61], "Hf22": [10.43, 8.99, 8.41], "Hf23": [6.66, 0.23, 1.15], "Hf24": [2.11, 5.66, 0.87], "Hf25": [8.87, 1.4, 5.24], "Hf26": [3.83, 10.67, 5.91], "Hf27": [0.79, 0.04, 7.75], "Hf28": [7.2, 9.42, 6.94], "Hf29": [5.41, 1.33, 4.02], "Hf30": [8.52, 8.48, 0.38], "Hf31": [6.93, 5.32, 0.62], "Hf32": [4.43, 10.72, 9.2], "Hf33": [6.43, 3.91, 5.71], "Hf34": [0.59, 8.79, 1.26], "Hf35": [8.18, 6.65, 5.09], "O36": [8.67, 4.35, 1.07], "O37": [10.14, 7.97, 1.64], "O38": [5.57, 1.1, 10.1], "O39": [9.6, 5.77, 3.84], "O40": [1.12, 7.64, 5.08], "O41": [0.56, 7.69, 10.29], "O42": [5.56, 6.47, 1.66], "O43": [5.19, 10.17, 0.38], "O44": [9.01, 8.42, 4.2], "O45": [1.25, 2.38, 4.8], "O46": [3.94, 3.25, 9.78], "O47": [5.96, 7.8, 7.59], "O48": [0.91, 9.47, 3.23], "O49": [6.46, 4.76, 9.46], "O50": [1.7, 5.43, 9.55], "O51": [2.92, 0.15, 7.9], "O52": [0.31, 6.98, 7.92], "O53": [10.58, -0.02, 9.11], "O54": [3.12, 10.57, 3.61], "O55": [3.07, 6.75, 7.3], "O56": [9.07, 7.45, 9.44], "O57": [3.5, 6.95, 0.02], "O58": [9.49, 2.67, 3.74], "O59": [3.82, 1.52, 5.39], "O60": [0.0, 3.83, 8.78], "O61": [4.81, 3.33, 3.99], "O62": [5.56, 10.47, 4.6], "O63": [1.73, 7.18, 2.15], "O64": [0.06, 5.55, 0.54], "O65": [4.97, 1.23, 2.02], "O66": [7.13, 9.21, 1.81], "O67": [4.55, 5.03, 5.66], "O68": [10.21, 1.58, 6.78], "O69": [8.44, 3.38, 6.28], "O70": [6.57, 8.01, 5.03], "O71": [6.51, 7.24, 10.26], "O72": [10.36, 2.31, -0.39], "O73": [5.53, 10.49, 7.42], "O74": [10.8, 5.14, 6.0], "O75": [7.87, 2.03, 8.84], "O76": [2.0, 3.34, 0.27], "O77": [7.16, 0.42, 3.14], "O78": [8.53, 7.67, 6.91], "O79": [7.39, 10.06, 10.35], "O80": [1.75, 4.89, 4.66], "O81": [3.7, 8.69, 5.56], "O82": [8.36, -1.0, 8.35], "O83": [6.99, 5.67, 6.59], "O84": [2.42, 1.56, 2.18], "O85": [3.38, 4.58, 2.01], "O86": [4.05, 6.82, 4.01], "O87": [1.18, 1.61, 9.02], "O88": [6.84, 5.29, 4.09], "O89": [5.77, 3.83, 1.31], "O90": [3.92, 8.78, 2.04], "O91": [2.39, 3.99, 7.09], "O92": [8.87, 5.04, 8.53], "O93": [8.27, 1.39, 0.86], "O94": [10.12, 9.84, -0.04], "O95": [8.08, 10.58, 5.48], "O96": [11.11, 1.24, 1.8], "O97": [1.44, 9.28, 8.47], "O98": [1.82, 10.35, 0.72], "O99": [5.49, 3.0, 7.24], "O100": [10.67, 9.74, 6.53], "O101": [1.69, 10.79, 5.66], "O102": [6.91, 2.06, 5.01], "O103": [10.45, 11.26, 4.11], "O104": [3.31, 0.96, -0.1], "O105": [8.13, 6.72, 1.45], "O106": [3.96, 8.71, 9.39], "O107": [11.02, 4.19, 2.27], "Na108": [2.74, 8.35, 3.7]}}, "gap_in_hse06_ev": 5.72, "gap_in_r2scan_ev": 4.56, "levels": [{"charges": "−1/−2", "above_valence_edge_in_hse06_ev": 2.3, "below_conduction_edge_in_hse06_ev": 3.42, "above_valence_edge_in_r2scan_ev": 1.26, "notes_on_hse06": ["Here the spin changes on the atoms beside the Na, and hardly on the Na itself."]}, {"charges": "−2/−3", "above_valence_edge_in_hse06_ev": 0.99, "below_conduction_edge_in_hse06_ev": 4.72, "above_valence_edge_in_r2scan_ev": 0.3, "notes_on_hse06": ["Here the spin changes on the atoms beside the Na, and hardly on the Na itself."]}, {"charges": "−1/−3", "above_valence_edge_in_hse06_ev": 1.65, "below_conduction_edge_in_hse06_ev": 4.07, "above_valence_edge_in_r2scan_ev": 0.78}], "vertical_levels": [{"from_charge": "−2", "to_charge": "−3", "above_valence_edge_in_hse06_ev": 2.53, "below_conduction_edge_in_hse06_ev": 3.19}], "states_in_hse06": [{"charge": "−1", "unpaired_electrons": 0, "carriers": "on or beside the defect", "lowest_of_the_charges_tried_at_fermi_levels": "below 1.65 eV", "formation_energy_in_r2scan_ev": 10.82, "correction_included_in_hse06_ev": 0.4, "bonds_of_the_added_Na": "O at 2.30, O at 2.31, O at 2.36, O at 2.38, O at 2.48, O at 2.49 Å", "new_bonds_between_anions": ["O67–O86 at 1.46 Å"], "other_minima": [{"uncorrected_energy_over_this_in_hse06_ev": 0.66, "unpaired_electrons": 0, "carriers": "some trapped elsewhere in the film"}, {"uncorrected_energy_over_this_in_hse06_ev": 0.75, "unpaired_electrons": 2, "carriers": "some trapped elsewhere in the film"}], "unpaired_electrons_tried_in_either_method": [0, 2], "starts": {"HSE06": 3, "r²SCAN": 23}, "largest_force_ev_per_angstrom": 0.041, "relaxed_positions_of_atoms_that_moved_over_0.15_angstrom": {"Hf1": [5.19, 4.98, 2.9], "Hf6": [1.0, 0.58, 3.68], "Hf14": [3.95, 2.69, 0.81], "Hf15": [2.94, 3.35, 5.25], "Hf17": [4.85, 7.14, 6.3], "Hf18": [10.11, 6.06, 1.84], "Hf22": [10.52, 9.02, 8.56], "Hf24": [2.04, 5.48, 0.82], "Hf26": [3.62, 10.56, 5.65], "Hf28": [7.29, 9.54, 7.03], "Hf31": [7.07, 5.42, 0.56], "Hf34": [0.67, 8.71, 1.37], "O37": [10.08, 8.15, 1.71], "O38": [5.44, 1.25, 10.29], "O40": [0.9, 7.57, 5.22], "O47": [6.04, 7.95, 7.7], "O51": [2.97, -0.09, 7.77], "O54": [3.18, 10.92, 3.59], "O59": [3.85, 1.53, 5.55], "O63": [1.27, 6.81, 2.09], "O64": [-0.03, 5.38, 0.4], "O67": [4.33, 5.2, 5.61], "O73": [5.84, 10.67, 7.75], "O81": [3.83, 8.61, 5.62], "O83": [6.81, 5.75, 6.59], "O84": [2.35, 1.58, 1.99], "O86": [4.26, 6.11, 4.47], "O87": [1.28, 1.57, 8.9], "O99": [5.45, 3.19, 7.24], "O101": [1.56, 10.71, 5.58], "O105": [8.28, 6.76, 1.4], "Na108": [2.65, 7.85, 3.73]}}, {"charge": "−2", "unpaired_electrons": 1, "carriers": "on or beside the defect", "formation_energy_in_r2scan_ev": 12.07, "correction_included_in_hse06_ev": 0.86, "bonds_of_the_added_Na": "O at 2.16, O at 2.27, O at 2.30, O at 2.35, O at 2.43, O at 2.57 Å", "atoms_with_most_spin": [{"atom": "O81", "spin": 0.81, "from_the_added_atom_angstrom": 2.6, "bonds": "Hf at 2.08, Hf at 2.11, Na at 2.57 Å"}, {"atom": "O55", "spin": 0.12, "from_the_added_atom_angstrom": 3.8, "bonds": "Hf at 2.12, Hf at 2.12, Hf at 2.17 Å"}], "other_minima": [{"uncorrected_energy_over_this_in_hse06_ev": -0.38, "unpaired_electrons": 1, "carriers": "some trapped elsewhere in the film"}, {"uncorrected_energy_over_this_in_hse06_ev": 0.14, "unpaired_electrons": 1}], "unpaired_electrons_tried_in_either_method": [1], "starts": {"HSE06": 4, "r²SCAN": 10}, "largest_force_ev_per_angstrom": 0.013, "relaxed_positions_of_atoms_that_moved_over_0.15_angstrom": {"Hf7": [5.92, 2.87, 9.41], "Hf17": [4.93, 6.86, 6.13], "Hf18": [10.11, 6.04, 1.83], "Hf24": [2.05, 5.56, 0.75], "Hf33": [6.47, 3.84, 5.94], "O37": [10.11, 8.14, 1.72], "O40": [0.88, 7.59, 5.19], "O54": [3.29, 11.04, 3.62], "O59": [4.01, 1.65, 5.65], "O61": [4.47, 3.22, 3.65], "O63": [1.29, 6.85, 2.06], "O64": [-0.04, 5.41, 0.37], "O67": [4.59, 4.81, 5.61], "O81": [3.89, 8.67, 5.86], "O83": [6.86, 5.74, 6.6], "O84": [2.36, 1.61, 2.01], "O85": [3.5, 4.68, 1.83], "O86": [4.34, 6.83, 4.19], "O89": [5.92, 3.66, 0.84], "O90": [3.72, 8.78, 1.89], "O94": [10.21, 9.76, -0.15], "O99": [5.67, 3.05, 7.51], "O102": [6.81, 2.18, 4.89], "Na108": [2.61, 8.03, 3.72]}}, {"charge": "−3", "unpaired_electrons": 0, "lowest_of_the_charges_tried_at_fermi_levels": "above 1.65 eV", "formation_energy_in_r2scan_ev": 12.37, "correction_included_in_hse06_ev": 1.53, "bonds_of_the_added_Na": "O at 2.15, O at 2.27, O at 2.32, O at 2.35, O at 2.52, O at 2.56 Å", "unpaired_electrons_tried_in_either_method": [0], "starts": {"HSE06": 2, "r²SCAN": 8}, "largest_force_ev_per_angstrom": 0.013, "relaxed_positions_of_atoms_that_moved_over_0.15_angstrom": {"Hf7": [5.9, 2.87, 9.45], "Hf18": [10.1, 6.04, 1.85], "Hf24": [2.02, 5.57, 0.74], "Hf26": [3.75, 10.64, 5.76], "Hf33": [6.45, 3.88, 5.99], "Hf34": [0.7, 8.71, 1.34], "O37": [10.11, 8.13, 1.7], "O40": [0.88, 7.59, 5.2], "O54": [3.23, 10.94, 3.6], "O59": [4.02, 1.63, 5.58], "O61": [4.39, 3.2, 3.51], "O63": [1.28, 6.83, 2.08], "O64": [-0.07, 5.41, 0.37], "O67": [4.58, 4.75, 5.53], "O73": [5.65, 10.53, 7.53], "O81": [3.87, 8.72, 5.92], "O84": [2.36, 1.6, 2.03], "O85": [3.48, 4.73, 1.82], "O86": [4.29, 6.82, 4.19], "O89": [5.92, 3.65, 0.87], "O90": [3.65, 8.75, 1.83], "O94": [10.22, 9.75, -0.15], "O99": [5.65, 3.07, 7.55], "O102": [6.8, 2.27, 4.85], "Na108": [2.63, 8.12, 3.77]}}]}